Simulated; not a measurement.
{"formula": "C2H6CsF2Ga", "space_group": "C2/c", "property": "Bader charges", "method": {"name": "r²SCAN+rVV10, with Bader's analysis of the density", "program": "our DFT code", "known_error": "In our tests on over 100 crystals, our DFT code's and VASP's mean charges of an element differed by 0.01 e in the median, and by about 0.3 e at most, in perchlorates, where our DFT code's match a calculation with all the electrons."}, "notes": ["A Bader charge is not an oxidation state: in a salt it's usually smaller, and in an alloy it also counts how the atoms share the space.", "Our own script averages the atoms' charges, and gives any maximum of the density on a bond between two like atoms of a non-metal or metalloid to those atoms.", "The remaining notes are on the crystal's structure and ground state.", "The gap in r²SCAN+rVV10 is typically 20 to 30% too narrow, by our tests."], "values": {"mean_charges_e": {"Cs": 0.92, "Ga": 1.61, "C": -0.46, "H": 0.0, "F": -0.82}, "mean_basin_volumes_Å3": {"Cs": 35.7, "Ga": 11.7, "C": 14.1, "H": 7.2, "F": 16.7}}, "structure": {"cell": {"a": 19.086, "b": 8.856, "c": 7.966, "beta": 112.22}, "sites": [["Cs", "8f", 0.1618, 0.146, 0.2589], ["Ga", "8f", 0.1211, 0.2839, 0.7271], ["C", "8f", 0.0273, 0.2918, 0.5111], ["C", "8f", 0.1786, 0.4395, 0.9008], ["H", "8f", 0.0207, 0.3071, 0.9476], ["H", "8f", 0.0203, 0.1829, 0.4417], ["H", "8f", 0.0261, 0.3815, 0.4161], ["H", "8f", 0.1424, 0.5059, 0.9515], ["H", "8f", 0.2072, 0.4829, 0.3411], ["H", "8f", 0.2221, 0.3848, 1.0168], ["F", "8f", 0.1091, 0.1266, 0.868], ["F", "8f", 0.1925, 0.1861, 0.6553]], "relaxed_in": "r²SCAN+rVV10", "starting_structure": "a calculated one from the Materials Project"}, "ground_state": {"method": "r²SCAN+rVV10", "program": "our DFT code", "energy_above_hull_meV_per_atom": 54, "magnetic_order": "none"}, "notes_on_the_results": {"notes": ["The basins leave out 2% of the cell, where the density is under 0.001 electrons per bohr³."]}, "run_times": {"this_property": ["Our DFT code, r²SCAN+rVV10 single point with Bader charges (48 atoms, 60 k-points): 29 s on 16 vCPUs (AMD EPYC)."]}}